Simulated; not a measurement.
{"fragment": "IrH(CO)4", "formula": "IrC4HO4", "covered_by": "CO*, 6 in the cell, or 5.8 a nm²", "face": "Ir(111)", "about": "Part of a network of reactions for the thermal atomic layer deposition of Ir on itself. The slab was cut from the crystal at rev-vdW-DF2's lattice (a = 3.859 Å), and is 11.1 Å thick, with its lowest 67% of atoms held. In rev-vdW-DF2's tests of this slab with Cl, CO and an adatom, a finer k-mesh than the energies' moved an energy of adsorption by up to 0.02 eV (1.0%), a wider cell (where the site was the same) by 0.05 eV (2.3%), and more held layers by 0.06 eV (2.9%), where the percentages are of those energies' mean size.", "method": "Plane-wave PAW DFT in our DFT code. rev-vdW-DF2 made the structures and vibrations, from starts that learned potentials proposed, and r²SCAN+rVV10, optB88-vdW and RPBE are single points on those structures. optB88-vdW is close kin to rev-vdW-DF2, so their agreement shows little. RPBE has no dispersion, so it binds large fragments too weakly, to the slab and to each other. A star marks what is adsorbed. Energies are electronic, with no zero-point energy unless they say so. PET-MAD ran with D3 dispersion. The slab is Ir96, with its lowest 64 atoms held, in a cell of 1.03 nm² by 30 Å, with a dipole correction. Its k-mesh is 2×2 shifted for structures and 3×3 shifted for energies, which are extrapolated from a Gaussian smearing of 0.2 eV. Each energy had a search for lower electronic states. rev-vdW-DF2's also tested for a magnet, and the other methods have spin only where it found one. In a bond or a structure the slab's atoms are marked (s) and the layer's (l), and z is from the slab's highest atom under the layer alone. Atoms count as bonded within 1.22 times the sum of their covalent radii plus 0.1 Å, and hollows of different stacking aren't told apart. Wavenumbers are with the slab held still, so by the reduced mass the stretch of a bond to one of its atoms is too low, by up to about half where that atom is much the lighter. The layer is held still too, so the stretch of a heavy atom's bond to one of its light atoms can be several times too low. The layer's copies are spectators, and whatever the equation names is added to them. Every structure has that same count, which stay whole on the slab but are arranged anew, and its energy is taken against the layer alone, as its own search arranged it, which needn't be the lowest way. What is added can squeeze the spectators into the rest of a small cell, which can cost more than on a wide face at this coverage. Only a metal atom that is added, bare or in a complex, may bond to spectators, and not if one of its ligands is their like. Any other bond to one counts as another species, and so as another step. Whether such a layer would form, or last at a process's temperature, isn't tested here.", "the_layer_alone_in_rev-vdW-DF2": {"copies_by_their_bonds": {"C to 1 Ir": 6}}, "known_errors": ["Against 9 binding energies of H, O and small molecules on Ru, Rh and Ir, derived from measurements, the mean absolute error was 0.33 eV (29% of the mean size) in rev-vdW-DF2, 0.49 (43%) in r²SCAN+rVV10, 0.33 (29%) in optB88-vdW and 0.29 (25%) in RPBE. In rev-vdW-DF2, all of them were too strong. RPBE's error is mostly that of NH₃ and two alkanes, which it binds too weakly or not at all. In rev-vdW-DF2, 7 differences between them of over 0.2 eV (0.61 on average) were 25% off, and 100% had the right sign. So rev-vdW-DF2 missed our pass mark (0.2 eV and 25%, with differences under 50% off and 85% right in sign). Trends between faces are barely tested. No measured case had a halogen, a precursor or a large ligand, or was on Mo or a compound.", "In all 26 whole reactions that were checked against tabulated enthalpies (of metal halides, carbonyls and RuO₄), all four methods put the way from the gaseous precursor to the film too far uphill, by a mean 1.6 to 1.9 eV a molecule (47% to 57% of the mean size). Their spread doesn't show this error, and how it's shared among the steps is unknown.", "That check is of clean faces. Among spectators only two values were checked, water's binding among O on Ru and CO's barrier to burning among O on Rh (with 0.44 of a layer, against the measured 0.5), and the mean absolute error was 0.18 eV (20% of the mean size) in rev-vdW-DF2, 0.33 (37%) in r²SCAN+rVV10, 0.18 (21%) in optB88-vdW and 0.27 (30%) in RPBE. These are too few for a pass.", "A lower arrangement may exist. A fragment that is no step's reactant has seldom had such a start.", "Of 161 random states and tops on covered faces, a search twice as long from another seed found one lower by over 0.1 eV for 29 (18%), by 1.12 eV at most, and only a higher one for 25. It found one for 1 of the 2 that had none.", "In 14 random cases with no spin in the narrower cells, VASP's r²SCAN+rVV10 gave the saddles' heights over their two ends within 0.008 eV of this program's on average (1.0% of their mean size), and 0.04 eV at worst."], "search": "The learned potential PET-MAD relaxed 56 starts, and then 32 changes to the lowest. The starts brought the free molecule down onto the layer or into a hole in it, or took its poses from the clean face, so a lower form may lie behind a barrier. Some were set aside, as it broke up (10 starts). Another learned potential relaxed the lowest again. DFT relaxed 4 of the proposed structures.", "reaction": "IrH(CO)4(g) → IrH(CO)4*", "its_energy_eV": {"covered": {"rev-vdW-DF2": -2.36, "r²SCAN+rVV10": -3.03, "optB88-vdW": -2.32, "RPBE": 0.1, "range": "3.13 eV, 160% of their mean size (0.71 eV without RPBE)", "signs": "differ, but only by RPBE's"}}, "entrance": "PET-MAD pressed the molecule through the layer onto the slab and lifted it off in several ways, and DFT relaxed only the highest point of the lowest one or two, with the height of its centre held and springs that keep its bonds from stretching far, which can raise it. A point whose layer then moved by over 0.8 Å is passed over, so the easiest way in may be lower. It lay 5.6 Å from the slab, and at -0.16 eV against the free molecule in rev-vdW-DF2. So no clear barrier over the gas was seen, but the potential may hide one further in.", "in_rev-vdW-DF2": {"bonded": "Ir to 3 Ir; C to 1 Ir (×2); H to 1 Ir", "bonds_to_the_slab_Å": {"Ir1–Ir(s)": [2.77, 2.77, 2.96], "C2–Ir(s)": [1.96], "C6–Ir(s)": [1.96], "H10–Ir(s)": [1.72]}, "own_bonds_Å": {"Ir1–C2": 2.17, "C2–O3": 1.18, "Ir1–C4": 1.9, "C4–O5": 1.15, "Ir1–C6": 2.18, "C6–O7": 1.18, "Ir1–C8": 1.89, "C8–O9": 1.15, "Ir1–H10": 1.81}, "bader_charge_e": -0.2, "bader_charges_e": {"Ir1": 0.58, "C2": 0.8, "O3": -1.08, "C4": 1.02, "O5": -1.05, "C6": 0.8, "O7": -1.08, "C8": 1.02, "O9": -1.06}, "work_function_eV": {"the_layer_alone": 6.11, "with_it": 5.88}, "wavenumbers_cm-1": "59 62 67 88 102 113 118 121 124 202 205 297 350 382 383 405 414 436 447 459 472 495 541 569 1270 1546 1766 1776 2034 2082", "to_the_nearest_spectators_Å": ["H10–C(l) 2.59", "H10–C(l) 2.59", "C6–C(l) 2.93"], "structure_Å": "Ir1 0.00 0.00 2.27; C2 2.10 0.31 1.80; O3 3.02 0.29 2.54; C4 0.00 1.49 3.44; O5 0.00 2.28 4.27; C6 -2.10 0.32 1.80; O7 -3.02 0.30 2.55; C8 0.01 -1.07 3.83; O9 0.01 -1.67 4.80; H10 0.00 -1.65 1.52; Ir(s) 1.44 0.69 0.00; Ir(s) -1.44 0.70 0.00; Ir(s) -0.01 -1.62 -0.21; C(l) -1.56 -3.70 1.81; C(l) 1.56 -3.70 1.79; C(l) -2.47 3.23 1.78"}, "notes": ["On the clean face it relaxed to IrH(CO)2* + 2 CO*."], "doubts": ["Some of these results are doubtful; see the notes after them."], "notes_on_the_results": {"doubts": ["In rev-vdW-DF2 3 of 4 starts of IrH(CO)4* didn't stay as they were. The lowest of those became IrH(CO)3* + CO*, 0.56 eV below the given state, which may be short-lived.", "On PET-MAD 10 of 56 starts of IrH(CO)4* broke up, so it may split where it reaches the slab, as most of those starts put it in a ready hole in the layer. Its state is only the lowest that stayed whole."]}, "run_times": ["a search for a fragment's layers with the learned potential PET-MAD (136 atoms): 3,047 s on 16 vCPUs (AMD EPYC).", "anneals by molecular dynamics, and relaxations with a learned potential, and not DFT (108 atoms): 97 s on one shared H100.", "relaxations with a learned potential, and not DFT, 2 runs (108 to 118 atoms): 1 to 3 s each on one shared H100.", "rev-vdW-DF2 relaxation of a slab in our DFT code, 9 runs (108 to 118 atoms): 97 to 1,504 s each on 16 vCPUs (AMD EPYC, Intel Xeon).", "rev-vdW-DF2 single point on a slab in our DFT code, with a search for lower electronic states, 7 runs (108 to 118 atoms): 56 to 1,106 s each on 16 vCPUs (AMD EPYC, Intel Xeon).", "a search for a fragment's poses with the learned potential PET-MAD (106 atoms): 2,146 s on 16 vCPUs (AMD EPYC).", "a search for a fragment's poses among spectators with the learned potential PET-MAD (118 atoms): 1,529 s on 16 vCPUs (Intel Xeon).", "r²SCAN+rVV10 single point on a slab in our DFT code, with a search for lower electronic states, 4 runs (108 to 118 atoms): 286 to 845 s each on 16 vCPUs (AMD EPYC, Intel Xeon).", "optB88-vdW single point on a slab in our DFT code, with a search for lower electronic states, 4 runs (108 to 118 atoms): 101 to 422 s each on 16 vCPUs (AMD EPYC, Intel Xeon).", "RPBE single point on a slab in our DFT code, with a search for lower electronic states, 4 runs (108 to 118 atoms): 79 to 135 s each on 16 vCPUs (AMD EPYC, Intel Xeon).", "rev-vdW-DF2 force constants of an adsorbate by finite differences in our DFT code, 2 runs (118 atoms): 1,629 to 1,844 s each on 16 vCPUs (Intel Xeon).", "rev-vdW-DF2 relaxation with a molecule's height held in our DFT code, with the learned potential PET-MAD choosing the steps, 2 runs (118 atoms): 327 to 328 s each on 16 vCPUs (AMD EPYC, Intel Xeon)."]}